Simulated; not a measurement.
{"film": "amorphous In–Ga–Zn oxide (In:Ga:Zn = 1:1:2)", "defect": "one added H", "series": "Added H atoms in amorphous In–Ga–Zn oxide (In:Ga:Zn = 1:1:2), from site to site", "method": "Plane-wave PAW DFT in our DFT code, at the one k-point (¼, ¼, ¼) and at the film's own fixed lattice. r²SCAN found the structures, with the middle of a smooth cutoff at 330 eV in the searches and then at 540 eV. HSE06, DD-PBE0 and HISS are single points at those structures, at 510 eV. DD-PBE0 has 1/ε∞ = 0.28 of exact exchange, by the film's calculated ε∞, and HISS is a double range-separated hybrid. An even number of electrons was relaxed without spin, and then tested for a lower magnetic state in r²SCAN, but in the hybrids only at saddles with a narrow gap. \"HSE06, relaxed\" is no single point, but has each structure converged again in HSE06. At each charge DFT relaxed starting structures about the site, and for a full shell that stayed there a learned potential proposed more. The lowest form at the site was taken, which needn't be the lowest in the cell. Where hops were searched, it then settled, step by step, into any lower minimum that it reaches with its electrons kept, either over less than 0.2 eV or, if that minimum is no hop away, by a way no higher than its lowest hop. Values are for the settled form unless they say otherwise. H was searched throughout one sphere, of radius 3.5 Å about an O, so its forms lie at different places. At +1 it's a hydroxyl. At −1 it was searched as H⁻ on metal, and separately as a hydroxyl beside two electrons that metals trap within 4.2 Å of the H, and a level takes the lower of those in each method unless it says otherwise. That second search mostly began by drawing two metals together as the O between them made way. It had no learned potential, hops or settling, so how fast its form arises is unknown, and charge 0 wasn't started from it. A hop moves an O or H by over 1.5 Å to another site, or changes what an H is bonded to. It keeps any trapped electrons at every minimum and saddle on its way, and in r²SCAN has a barrier back of at least 0.15 eV. Its barrier is r²SCAN's highest saddle over the start, with no zero-point energy or correction for images. Where it has several, those within 0.1 eV of that one were tested too, and some lower ones, as where its prefactor is large. Its rate adds the waiting time over any of them that lengthens the wait by a quarter or more in some method. An untested one may still be the slowest. A rate is along that one way, and counts no time in any minimum but the start. A hop's end may fall further. A single hop may be undone, so these aren't the activation energies of diffusion. Climbing-image nudged elastic bands (NEBs) ran towards the likeliest neighbouring minima. A saddle was sought at each hump, and any that converged was relaxed down both sides, until saddles, or NEBs with no hump, joined the two ends, or a few rounds had run. The lowest hops found are given, with each sort of end in turn. Rates are from harmonic transition-state theory with quantum modes and no thermal expansion, times Skodje and Truhlar's tunnelling factor for a parabolic barrier. A prefactor is one saddle's rate divided by exp(−barrier/kT), so it includes the zero-point energy, which the barrier leaves out. Every method's rate has r²SCAN's prefactor, in which any other mode within 15 cm⁻¹ of zero counts as 15. The modes are the whole cell's, at the lower cutoff. Structures and charges are r²SCAN's. In, Ga and Zn count as bonded to O within 2.65, 2.35 and 2.5 Å, and to H within 2.45, 2.2 and 2.25. A bond to O is broken or made if it passes that by 0.15 Å on both sides. Coordinates are in Å from the O, the vacant site, the H or the middle of two H.", "film's_making": "The film is modelled by 8 cubic, periodic and stoichiometric cells of 162 atoms, with no surface and no hydrogen of their own. A learned potential cooled each from a melt, at 30 K/ps from 1,900 to 700 K, at no pressure. Most compositions were cooled more slowly, but those like this one then tend to crystallise. r²SCAN relaxed the cells to zero pressure, though a cube keeps a shear stress of about 1 GPa, and aged them: it put a vacancy (neutral, and +2) or a proton at each O, or a hydride beside each metal atom, relaxed, undid that and relaxed again, and kept any form that was over 0.04 eV lower with no O–O or metal–metal bond. A wider search can still find lower ones. A sputtered or ALD film isn't made so, and its structure may differ.", "known_errors": "At 34 sites r²SCAN's search was repeated with twice the effort and another seed. Of their 50 lowest barriers, 37 stayed within 0.05 eV. The rest moved by a median of 24%, and three several-fold, mostly as the defect began in another form. At the full cutoff and with opposite finite differences, 12 hops' r²SCAN prefactors moved by 0.08 of a decade (root mean square; 20%), but the harmonic approximation itself wasn't tested. Converged again in cells eight times as large, in r²SCAN at the lower cutoff, 61 barriers moved by 0.10 eV (root mean square; 12% of their mean), and most where the defect rearranges the film widely. Nine more had saddles whose filled level lay over r²SCAN's conduction edge or within 0.3 eV of it, and at least four of those ionised. Even with their electrons kept at the defect, the nine fell by 25% on average (17% in HSE06 at those structures), and two by over 75%. At the same structures, 31 r²SCAN barriers differed in VASP by 0.05 eV (root mean square; 6%). Against the RPA at the same structures, 36 barriers of defects with H were on average 12% lower in r²SCAN, and 7 to 8% in HSE06 and DD-PBE0, while HISS's scattered by 12%. For 24 of bare vacancies, the root mean square difference was 5% in HSE06 and DD-PBE0, 10% in r²SCAN and 14% in HISS. ", "lab_check": "We found no measurement of single hops in a film, or of H⁻'s, so only H⁺'s long-range diffusion was tested. For H⁺ in crystalline In₂O₃, HSE06's diffusivity at 450 °C was 6 times the measured one, within our bar of 30 times, but its activation energy was 44% (0.21 eV) too high, which misses our bar of 25%. In amorphous InGaZnO₄, HSE06's diffusivity (a geometric mean of eight cells) was off from four measured ones by a factor of 12 (from the logarithms' root mean square), within the bar of 30, being about 12 times too low at 100 °C and 19 times too high at 400. Its activation energy was 54% (0.44 eV) over the slope through those four, which misses the bar of 25%, and the other methods' were 46 to 68% over. The search was widened after the first comparison, in which HSE06 had a factor of 14 and 61%. The four are from one study, by way of a later paper's figure, of films rich in H whose ratio we took to be 1:1:1, and don't lie on one line: deuterium's slope up to 200 °C is 0.89 eV, and H's from 300 °C is 1.29. In crystalline ZnO, where we set no bar as measured slopes disagree, HSE06's diffusivity at 300 °C was about 85 times two measured ones, which traps may lower. Models of films' anneals and transistors' drift that were built on like calculations have missed their tests against measurements.", "cell": {"atoms": "In18 Ga18 Zn36 O90", "side_Å": 12.73, "film's_density_g/cm³": 5.67}, "site": "cell 8, site 133, an O that was chosen at random, apart from its cell's others", "charges": [{"charge": "+1", "start": {"hydrogen_is": "a hydroxyl", "hydrogen": [{"nearest_O_Å": 1.008, "next_O_Å": 1.65, "between_those_O_Å": 2.64, "nearest_O's_metals": "Zn at 1.90 Å (4 O), Zn at 2.06 Å (4 O), In at 2.32 Å (6 O)", "Bader_charge_e": 0.64}]}, "search": "28 relaxations at neighbouring places, 71 NEBs and 76 saddles", "hops": [{"hop": "the proton moves to another O", "saddles_on_the_way": 5, "H_moves_Å": [2.62], "film's_change": {"furthest_move": "Zn by 1.85 Å", "move_over_0.5_Å": "2 Zn and 4 O", "bonds_broken": "1 In–O and 6 Zn–O", "bonds_made": "2 In–O and 5 Zn–O"}, "saddle": {"its_unstable_mode_moves_most": "H", "hydrogen": [{"nearest_O_Å": 1.187, "next_O_Å": 1.25, "between_those_O_Å": 2.4, "nearest_O's_metals": "Zn at 1.95 Å (4 O), Zn at 1.95 Å (4 O), In at 2.15 Å (6 O)", "Bader_charge_e": 0.62}], "atoms_within_3.5_Å_of_the_moving_H_xyz": "H 0.00 0.00 0.00; O 0.45 -0.54 0.96; O -0.29 0.21 -1.20; In 0.32 -2.16 -0.44; Zn 0.28 2.02 -1.08; O -0.79 2.64 0.48; Zn -0.41 -0.68 2.70; Zn 2.23 -0.40 1.74; O 2.03 -1.40 -1.48; Zn -1.78 -0.01 -2.34; O -1.26 -3.01 0.61; Ga -0.40 2.57 2.29; O -1.24 1.10 3.06", "imaginary_wavenumber_cm⁻¹": 849}, "end": {"hydrogen_is": "a hydroxyl", "hydrogen": [{"nearest_O_Å": 0.977, "next_O_Å": 1.91, "between_those_O_Å": 2.64, "nearest_O's_metals": "Zn at 1.96 Å (4 O), Zn at 1.98 Å (4 O), In at 2.20 Å (6 O)", "Bader_charge_e": 0.6}]}, "end_over_the_start_eV": {"r²SCAN": 0.77, "HSE06": 0.85, "DD-PBE0": 0.87, "HISS": 0.9, "HSE06, relaxed": 0.84}, "barrier_eV": {"r²SCAN": 0.95, "HSE06": 1.0, "DD-PBE0": 1.03, "HISS": 1.1, "HSE06, relaxed": 1.0}, "barrier's_range_across_methods": {"eV": 0.15, "percent_of_their_mean": 15}, "zero-point_change_eV": -0.11, "other_saddles_that_slow_it": [{"over_r²SCAN's_highest_eV": {"r²SCAN": -0.12, "HSE06": -0.12, "DD-PBE0": -0.14, "HISS": -0.19}, "imaginary_wavenumber_cm⁻¹": 62, "zero-point_change_eV": 0.02, "prefactor_THz": {"100 °C": 0.74, "250 °C": 0.96, "400 °C": 1.1}}], "rates": {"100 °C": {"prefactor_THz": 98.0, "log10_of_the_rate_per_second": {"r²SCAN": 0.6, "HSE06": -0.2, "DD-PBE0": -0.4, "HISS": -1.0, "HSE06, relaxed": -0.1}, "range_in_decades": 1.6, "H's_rate_over_D's": 1.6}, "250 °C": {"prefactor_THz": 35.0, "log10_of_the_rate_per_second": {"r²SCAN": 3.9, "HSE06": 3.3, "DD-PBE0": 3.2, "HISS": 2.8, "HSE06, relaxed": 3.4}, "range_in_decades": 1.1, "H's_rate_over_D's": 1.4}, "400 °C": {"prefactor_THz": 21.0, "log10_of_the_rate_per_second": {"r²SCAN": 5.7, "HSE06": 5.3, "DD-PBE0": 5.2, "HISS": 4.9, "HSE06, relaxed": 5.3}, "range_in_decades": 0.8, "H's_rate_over_D's": 1.3}}, "notes": ["Its rates, and H's over D's (in r²SCAN), count the other saddle given too, while the barrier and the prefactor beside them are those of r²SCAN's highest alone. A height over it is from single points at both saddles, as the search left them, with spin tested only at a narrow gap. Relaxed HSE06 takes HSE06's."]}, {"hop": "the proton moves to another O", "saddles_on_the_way": 5, "at_the_highest": "H turns on its O", "H_moves_Å": [3.38], "film's_change": {"furthest_move": "Zn by 1.91 Å", "move_over_0.5_Å": "3 Zn and 5 O", "bonds_broken": "1 In–O and 7 Zn–O", "bonds_made": "2 In–O and 5 Zn–O"}, "saddle": {"its_unstable_mode_moves_most": "H", "hydrogen": [{"nearest_O_Å": 0.97, "next_O_Å": 2.4, "between_those_O_Å": 2.83, "nearest_O's_metals": "Zn at 1.93 Å (4 O), Zn at 1.98 Å (4 O)", "Bader_charge_e": 0.56}], "atoms_within_3.5_Å_of_the_moving_H_xyz": "H 0.00 0.00 0.00; O 0.53 -0.80 0.18; Zn -0.28 -1.63 -1.36; Zn 1.43 0.00 1.75; O -0.34 0.08 -2.37; O -2.43 -0.47 0.57; Zn -1.95 1.40 1.12; O 0.30 1.39 2.45; O 0.79 2.86 -0.15; O 2.89 0.99 0.88; O -2.46 1.84 -0.87; Ga 1.28 0.24 -3.16", "imaginary_wavenumber_cm⁻¹": 318}, "end": {"hydrogen_is": "a hydroxyl", "hydrogen": [{"nearest_O_Å": 0.971, "next_O_Å": 2.33, "between_those_O_Å": 2.94, "nearest_O's_metals": "Zn at 2.08 Å (4 O), In at 2.32 Å (6 O), In at 2.34 Å (6 O)", "Bader_charge_e": 0.57}]}, "end_over_the_start_eV": {"r²SCAN": 0.34, "HSE06": 0.47, "DD-PBE0": 0.49, "HISS": 0.55, "HSE06, relaxed": 0.46}, "barrier_eV": {"r²SCAN": 1.0, "HSE06": 1.05, "DD-PBE0": 1.06, "HISS": 1.08, "HSE06, relaxed": 1.04}, "barrier's_range_across_methods": {"eV": 0.08, "percent_of_their_mean": 8}, "zero-point_change_eV": 0.0, "rates": {"100 °C": {"prefactor_THz": 17.0, "log10_of_the_rate_per_second": {"r²SCAN": -0.3, "HSE06": -1.0, "DD-PBE0": -1.1, "HISS": -1.3, "HSE06, relaxed": -0.8}, "range_in_decades": 1.1, "H's_rate_over_D's": 1.2}, "250 °C": {"prefactor_THz": 21.0, "log10_of_the_rate_per_second": {"r²SCAN": 3.7, "HSE06": 3.2, "DD-PBE0": 3.1, "HISS": 2.9, "HSE06, relaxed": 3.3}, "range_in_decades": 0.8, "H's_rate_over_D's": 1.1}, "400 °C": {"prefactor_THz": 23.0, "log10_of_the_rate_per_second": {"r²SCAN": 5.9, "HSE06": 5.5, "DD-PBE0": 5.4, "HISS": 5.3, "HSE06, relaxed": 5.6}, "range_in_decades": 0.6, "H's_rate_over_D's": 1.2}}}, {"hop": "the proton moves to another O", "saddles_on_the_way": 5, "H_moves_Å": [2.86], "film's_change": {"furthest_move": "Zn by 2.02 Å", "move_over_0.5_Å": "4 Zn and 5 O", "bonds_broken": "1 In–O and 7 Zn–O", "bonds_made": "1 In–O and 5 Zn–O"}, "saddle": {"its_unstable_mode_moves_most": "H", "hydrogen": [{"nearest_O_Å": 1.129, "next_O_Å": 1.38, "between_those_O_Å": 2.49, "nearest_O's_metals": "Ga at 1.85 Å (4 O), Zn at 2.28 Å (4 O), In at 2.31 Å (6 O)", "Bader_charge_e": 0.62}], "atoms_within_3.5_Å_of_the_moving_H_xyz": "H 0.00 0.00 0.00; O -0.38 0.28 -1.03; O 0.39 -0.58 1.19; Zn -1.27 -1.38 1.21; Ga 1.20 0.47 -1.98; Zn -1.87 -1.33 -1.65; Zn 1.10 0.37 2.70; O 2.79 -0.05 -1.19; O 1.01 -2.60 -1.35; In -1.73 2.05 -1.65; O -2.66 -0.24 1.86; O -1.91 -2.66 -0.06; Zn 3.23 -0.35 0.76; O -2.55 2.19 0.49; O 0.64 3.24 1.06", "imaginary_wavenumber_cm⁻¹": 436}, "end": {"hydrogen_is": "a hydroxyl", "hydrogen": [{"nearest_O_Å": 0.983, "next_O_Å": 2.18, "between_those_O_Å": 3.12, "nearest_O's_metals": "Ga at 1.89 Å (4 O), In at 2.25 Å (6 O)", "Bader_charge_e": 0.61}]}, "end_over_the_start_eV": {"r²SCAN": 0.89, "HSE06": 0.98, "DD-PBE0": 1.0, "HISS": 1.06, "HSE06, relaxed": 0.96}, "barrier_eV": {"r²SCAN": 1.12, "HSE06": 1.24, "DD-PBE0": 1.28, "HISS": 1.39, "HSE06, relaxed": 1.22}, "barrier's_range_across_methods": {"eV": 0.27, "percent_of_their_mean": 22}, "zero-point_change_eV": -0.12, "other_saddles_that_slow_it": [{"over_r²SCAN's_highest_eV": {"r²SCAN": -0.12, "HSE06": -0.19, "DD-PBE0": -0.22, "HISS": -0.31}, "imaginary_wavenumber_cm⁻¹": 318, "zero-point_change_eV": 0.0, "prefactor_THz": {"100 °C": 17.0, "250 °C": 21.0, "400 °C": 23.0}}], "rates": {"100 °C": {"prefactor_THz": 750.0, "log10_of_the_rate_per_second": {"r²SCAN": -0.6, "HSE06": -1.9, "DD-PBE0": -2.4, "HISS": -3.9, "HSE06, relaxed": -1.7}, "range_in_decades": 3.4, "H's_rate_over_D's": 1.9}, "250 °C": {"prefactor_THz": 320.0, "log10_of_the_rate_per_second": {"r²SCAN": 3.4, "HSE06": 2.5, "DD-PBE0": 2.1, "HISS": 1.1, "HSE06, relaxed": 2.6}, "range_in_decades": 2.3, "H's_rate_over_D's": 1.6}, "400 °C": {"prefactor_THz": 210.0, "log10_of_the_rate_per_second": {"r²SCAN": 5.6, "HSE06": 4.9, "DD-PBE0": 4.7, "HISS": 3.9, "HSE06, relaxed": 5.0}, "range_in_decades": 1.7, "H's_rate_over_D's": 1.4}}, "notes": ["Its rates, and H's over D's (in r²SCAN), count the other saddle given too, while the barrier and the prefactor beside them are those of r²SCAN's highest alone. A height over it is from single points at both saddles, as the search left them, with spin tested only at a narrow gap. Relaxed HSE06 takes HSE06's."]}]}, {"charge": "−1", "start": {"hydrogen_is": "H on metal", "hydrogen": [{"nearest_O_Å": 2.503, "its_metals": "Zn at 1.76 Å (4 O), Zn at 1.77 Å (4 O)", "Bader_charge_e": -0.48}]}, "search": "22 relaxations at neighbouring places, 11 NEBs and 17 saddles", "ionising": "It can give electrons to the conduction band, as it becomes a hydroxyl. In r²SCAN the lowest such way found has its top 1.43 eV over the start. That is only an upper bound, and has no rate, since the band lies well over its true edge at this k-point.", "hops": [{"hop": "H moves among the metals", "saddles_on_the_way": 1, "H_moves_Å": [2.45], "film's_change": {"furthest_move": "O by 1.71 Å", "move_over_0.5_Å": "2 O and 3 Zn", "bonds_broken": "2 Zn–O", "bonds_made": "1 In–O and 2 Zn–O"}, "saddle": {"its_unstable_mode_moves_most": "O", "hydrogen": [{"nearest_O_Å": 2.59, "its_metals": "Zn at 1.58 Å (3 O)", "Bader_charge_e": -0.39}], "moving_O's_metals": "Zn at 1.87 Å (4 O), Zn at 2.00 Å (5 O), In at 2.06 Å (5 O)", "atoms_within_3.5_Å_of_the_moving_O_xyz": "O 0.00 0.00 0.00; Zn 1.00 1.50 -0.51; Zn 0.27 -0.95 -1.74; In -1.25 -1.38 0.88; H 2.55 -0.36 0.23; O -1.37 0.23 2.39; O -0.66 -2.59 -0.86; O 1.29 0.79 -2.42; O -1.40 -0.15 -2.64; Zn 0.49 0.12 3.07; Zn 2.44 -1.37 1.43; O -2.48 2.04 -0.08; Ga -2.05 1.81 1.70; In -2.89 0.41 -1.39; O -3.00 -1.46 -0.28; O 0.49 3.33 -0.83", "imaginary_wavenumber_cm⁻¹": 118}, "end": {"hydrogen_is": "H on metal", "hydrogen": [{"nearest_O_Å": 2.566, "its_metals": "Zn at 1.62 Å (3 O), Zn at 1.69 Å (3 O)", "Bader_charge_e": -0.42}]}, "end_over_the_start_eV": {"r²SCAN": -0.47, "HSE06": -0.49, "DD-PBE0": -0.53, "HISS": -0.7, "HSE06, relaxed": -0.49}, "barrier_eV": {"r²SCAN": 0.4, "HSE06": 0.42, "DD-PBE0": 0.4, "HISS": 0.32, "HSE06, relaxed": 0.42}, "barrier's_range_across_methods": {"eV": 0.1, "percent_of_their_mean": 25}, "zero-point_change_eV": 0.01, "rates": {"100 °C": {"prefactor_THz": 3.8, "log10_of_the_rate_per_second": {"r²SCAN": 7.2, "HSE06": 7.0, "DD-PBE0": 7.2, "HISS": 8.3, "HSE06, relaxed": 7.0}, "range_in_decades": 1.3, "H's_rate_over_D's": 1.1}, "250 °C": {"prefactor_THz": 4.2, "log10_of_the_rate_per_second": {"r²SCAN": 8.8, "HSE06": 8.6, "DD-PBE0": 8.8, "HISS": 9.5, "HSE06, relaxed": 8.6}, "range_in_decades": 0.9, "H's_rate_over_D's": 1.0}, "400 °C": {"prefactor_THz": 4.4, "log10_of_the_rate_per_second": {"r²SCAN": 9.7, "HSE06": 9.5, "DD-PBE0": 9.6, "HISS": 10.3, "HSE06, relaxed": 9.5}, "range_in_decades": 0.7, "H's_rate_over_D's": 1.0}}}, {"hop": "H moves among the metals", "saddles_on_the_way": 1, "H_moves_Å": [3.92], "film's_change": {"furthest_move": "Zn by 0.54 Å", "move_over_0.5_Å": "1 Zn"}, "saddle": {"its_unstable_mode_moves_most": "H", "hydrogen": [{"nearest_O_Å": 2.213, "its_metals": "Zn at 1.71 Å (4 O), Zn at 1.78 Å (4 O)", "Bader_charge_e": -0.41}], "atoms_within_3.5_Å_of_the_moving_H_xyz": "H 0.00 0.00 0.00; Zn -0.51 1.61 0.23; Zn -1.27 -0.47 -1.16; O -0.99 0.13 1.98; O -0.41 1.29 -1.95; O -0.15 -1.94 -1.75; Zn 0.50 -1.02 2.36; Zn 1.70 -1.65 -1.40; O 1.28 2.54 0.12; In 1.63 1.67 -1.86; O -2.29 -1.95 -0.11; O 2.79 -0.02 -1.25; O 0.30 -2.81 1.49; Zn 3.30 -0.45 0.72; In -2.85 -0.90 1.70", "imaginary_wavenumber_cm⁻¹": 55}, "end": {"hydrogen_is": "H on metal", "hydrogen": [{"nearest_O_Å": 2.433, "its_metals": "Zn at 2.02 Å (4 O), In at 2.04 Å (5 O), In at 2.05 Å (4 O)", "Bader_charge_e": -0.49}]}, "end_over_the_start_eV": {"r²SCAN": -0.39, "HSE06": -0.45, "DD-PBE0": -0.47, "HISS": -0.52, "HSE06, relaxed": -0.45}, "barrier_eV": {"r²SCAN": 0.7, "HSE06": 0.72, "DD-PBE0": 0.72, "HISS": 0.73, "HSE06, relaxed": 0.71}, "barrier's_range_across_methods": {"eV": 0.03, "percent_of_their_mean": 5}, "zero-point_change_eV": 0.0, "rates": {"100 °C": {"prefactor_THz": 3.5, "log10_of_the_rate_per_second": {"r²SCAN": 3.1, "HSE06": 2.8, "DD-PBE0": 2.8, "HISS": 2.7, "HSE06, relaxed": 2.9}, "range_in_decades": 0.4, "H's_rate_over_D's": 1.0}, "250 °C": {"prefactor_THz": 3.6, "log10_of_the_rate_per_second": {"r²SCAN": 5.8, "HSE06": 5.6, "DD-PBE0": 5.6, "HISS": 5.5, "HSE06, relaxed": 5.7}, "range_in_decades": 0.3, "H's_rate_over_D's": 1.0}, "400 °C": {"prefactor_THz": 3.6, "log10_of_the_rate_per_second": {"r²SCAN": 7.3, "HSE06": 7.2, "DD-PBE0": 7.1, "HISS": 7.1, "HSE06, relaxed": 7.2}, "range_in_decades": 0.2, "H's_rate_over_D's": 1.0}}}]}], "note_on_the_runs": "A run of rough relaxations has up to four, with the time of all and the steps of the longest.", "run_times": ["rough r²SCAN relaxations of a search, in our DFT code, 15 runs (163 atoms): 134 to 576 s each on 8 vCPUs (AMD EPYC).", "rough r²SCAN bands, with their saddles and descents, in our DFT code, 82 runs (163 atoms): 88 to 2,028 s each on 8 vCPUs (AMD EPYC, Intel Xeon).", "r²SCAN saddle search and single point, in our DFT code, 6 runs (163 atoms): 287 to 597 s each on 8 vCPUs (AMD EPYC).", "single points in HSE06, DD-PBE0, HISS, with the search for lower states, in our DFT code, 10 runs (163 atoms): 37 to 69 s each on one H200.", "HSE06 saddle search and single point, in our DFT code, 5 runs (163 atoms): 25 to 35 s each on one H200.", "r²SCAN relaxation and single point, in our DFT code, 5 runs (163 atoms): 216 to 331 s each on 8 vCPUs (AMD EPYC).", "HSE06 relaxation and single point, in our DFT code, 5 runs (163 atoms): 19 to 32 s each on one H200.", "the whole cell's rough r²SCAN force constants, by finite differences, in our DFT code, 7 runs (163 atoms): 157 to 194 s each on one H200.", "the whole cell's rough r²SCAN force constants, by finite differences, in our DFT code (163 atoms): 178 s on one H100.", "single points in r²SCAN, HSE06, DD-PBE0, HISS, with the search for lower states, in our DFT code, 4 runs (163 atoms): 40 to 63 s each on one H100."]}